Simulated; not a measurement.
{"formula": "GdCoB4", "space_group": "Pbam", "property": "magnetic moments under pressure", "method": {"name": "r²SCAN, from cells of slightly less and more volume with the shape and atoms relaxed, at 0 K", "program": "dft", "known_error": "In our tests of r²SCAN on three strongly magnetic metals, the net moment's fall with pressure was within 12% of the measured one in two of them, but three times too small in YFe₂, and in 29 crystals whose d ln m/d ln V was 1 or more, another meta-GGA found no magnetic order in half, and typically differed by a factor of two in the rest."}, "notes": ["The remaining notes are on the crystal's structure and ground state.", "A real form can lie above another if it is made at high pressure or temperature. DFT can also misrank two forms, as r²SCAN puts rutile above anatase, and hcp Co above bcc.", "r²SCAN puts the magnetic metals Cr, Fe and Co too low in energy beside many of their compounds, so one that has been made can seem unstable, most of all where that element is among its competing phases.", "r²SCAN can give a metal moments that are too large, or that the real one lacks, and can choose the wrong order."], "structure": {"cell": {"a": 5.917, "b": 11.464, "c": 3.423}, "sites": [["Gd", "4g", 0.126, 0.1507, 0], ["Co", "4g", 0.1318, 0.4122, 0], ["B", "4h", 0.023, 0.6897, 0.5], ["B", "4h", 0.1123, 0.5461, 0.5], ["B", "4h", 0.1397, 0.9673, 0.5], ["B", "4h", 0.2199, 0.8165, 0.5]], "relaxed_in": "r²SCAN", "starting_structure": "a calculated one from the Materials Project"}, "values": {"log_moment_slope_with_log_volume": 0.51, "hydrostatic_bulk_modulus_GPa": 194}, "ground_state": {"method": "r²SCAN", "program": "dft", "energy_above_hull_meV_per_atom": 19, "magnetic_order": "antiferromagnetic"}, "notes_on_the_results": {"notes": ["With 2% less and more volume (steps of 0.02 in ln V), and the shape and atoms relaxed, in the same magnetic order, the pressure changes by +4.03 and −3.72 GPa, which is a bulk modulus of 194 GPa. Each 1% of volume changes a by 0.28%, b by 0.27% and c by 0.45%.", "The integral of the spin density's size, which is 1.38 μB per atom, changes by −1.04% when squeezed and by +0.98% when stretched, so d ln m/d ln V is 0.51.", "The remaining notes are on the crystal's structure and ground state.", "The crystal lies 19 meV per atom above another structure of this formula, one built by analogy in space group I4/mmm."]}, "run_times": {"this_property": ["r²SCAN relaxation in a fixed cell, 6 runs (48 atoms, 180 k-points, spin-polarised): from 63 s (2 steps) to 96 s (4 steps) on 16 vCPUs (AMD EPYC), summing to 8.3 min."]}}